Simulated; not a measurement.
{"formula": "Ni5Ga4Al", "space_group": "P4/mmm", "property": "electric field gradients and quadrupole couplings", "method": {"name": "r²SCAN", "program": "our DFT code", "known_error": "In our tests on 74 crystals, 83 quadrupole couplings of various elements lay typically 10% from the measured ones, and within 25% four times in five, though small ones can be far off."}, "notes": ["The gradients are for atoms at rest. Vzz is the tensor's principal value of largest size. A coupling is the size of eQVzz/h, for the isotope's tabulated quadrupole moment Q (Stone, IAEA, INDC(NDS)-0833, 2021). A site's number counts its element's sites in the structure's order."], "caution": "Some of these results are doubtful; see the notes after them.", "values": {"sites": {"Ni1": {"Vzz_1e21_V_per_m2": null}, "Ni2": {"Vzz_1e21_V_per_m2": -0.18, "asymmetry": 0.0, "isotope": "61Ni", "quadrupole_coupling_size_MHz": 0.696, "highest_NQR_line_MHz": 0.348}, "Ni3": {"Vzz_1e21_V_per_m2": null}, "Ga1": {"Vzz_1e21_V_per_m2": 0.01}, "Ga2": {"Vzz_1e21_V_per_m2": -0.62, "asymmetry": 0.0, "isotope": "69Ga", "quadrupole_coupling_size_MHz": 2.57, "highest_NQR_line_MHz": 1.28}, "Al": {"Vzz_1e21_V_per_m2": 0.44, "asymmetry": 0.0, "Vzz_axis": "along c", "isotope": "27Al", "quadrupole_coupling_size_MHz": 1.55, "highest_NQR_line_MHz": 0.464}}}, "structure": {"cell": {"a": 2.882, "c": 14.296}, "sites": [["Ni", "1a", 0, 0, 0], ["Ni", "2g", 0, 0, 0.2006], ["Ni", "2g", 0, 0, 0.4008], ["Ga", "2h", 0.5, 0.5, 0.1003], ["Ga", "2h", 0.5, 0.5, 0.3012], ["Al", "1d", 0.5, 0.5, 0.5]], "relaxed_in": "r²SCAN", "starting_structure": "a calculated one from the Alexandria database"}, "ground_state": {"method": "r²SCAN", "program": "our DFT code", "energy_above_hull_meV_per_atom": 31, "magnetic_order": "none"}, "notes_on_the_results": {"notes": ["In 10²¹ V/m², Vzz comes out as −0.08 (asymmetry 0.00) at Ni1 and −0.22 (asymmetry 0.00) at Ni3. That isn't given as a value, since it changes much with the k-points.", "By Löwdin's projections, Al's p orbital along the axis of Vzz holds 0.79 electrons, and the two across it 0.82 each on average. These counts move charge from anions to cations, so they compare only between sites with like neighbours, and to about 0.03 electron. In our tests an imbalance of under 0.2 electron followed the gradient poorly.", "The gradient at Ni2 is less sure than the known error says. In our repeats of gradients over 0.3 × 10²¹ V/m² that passed our other checks, our DFT code's and VASP's sizes differed by over a quarter at 17 of 48 sites of Ni and 12 of 44 of Ir, against 4% of all others.", "At Ni2, Ga1 and Ga2, a coarser mesh of k-points may change the gradient by up to a quarter, or by 0.04 × 10²¹ V/m² where it is small.", "At Ga1 the asymmetry comes out as 0.00, and 69Ga's coupling and highest NQR line as 0.03 and 0.015 MHz. Only Vzz is given as a value, and it shows only that the gradient is near zero, since in a metal so small a one may be mostly the k-mesh's noise."]}, "run_times": {"this_property": ["Our DFT code, r²SCAN single point with electric field gradients (10 atoms, 3,136 k-points): 29 s on 16 vCPUs (AMD EPYC).", "Our DFT code, r²SCAN single point with electric field gradients (10 atoms, 1,452 k-points): 43 s on 4 vCPUs (AMD EPYC).", "Our DFT code, r²SCAN single point (10 atoms, 864 k-points): 35 s on 4 vCPUs (AMD EPYC).", "Together these used 13 vCPU-minutes."]}}